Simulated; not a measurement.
{"material": "HfN on diamond(001)", "family": "contacts to diamond", "design": {"semiconductor": "diamond", "face": "(001)", "contact": "HfN", "termination": null}, "name": "HfN on diamond(001)", "semiconductor": "diamond", "semiconductor_face": "(001)", "contact": "HfN", "contact_structure": "rock salt", "contact_space_group": "Fm-3m", "spin": "none, so any magnetic order is left out", "terminating_element": null, "segregated_element": null, "method": "Periodic cells of alternating semiconductor and contact, each with two interfaces and its own orientation of the contact, which takes the strain. The learned potential PET-MAD chose each cell's endings and arrangement. Our DFT code then relaxed all but the semiconductor's middle in r²SCAN (PAW, 480 eV). A barrier joins r²SCAN's Fermi level to the bulk's HSE06 band edges through the electrostatic potential in that middle, with spin–orbit coupling in the valence edge. It and the interface energy are means of the cell's two interfaces. The interface energy is against the bulk semiconductor and the strained contact, whose strain energy is the learned potential's, at the chemical potentials given, which are in the middle of any range that is left free, and against the pure element for any added atoms. That with no reservoir has each cell at the potentials that favour it least, of those that the two crystals allow. A relaxation has settled once its forces are under 0.12 eV/Å and the next step promises under 0.03 eV, or once they are under 0.35 eV/Å and two steps have gained under 0.03 eV.", "check_against_measurements": {"summary": "This method failed its comparison with measurements on such contacts. Against published hole barriers of 38 contacts on bare or terminated diamond, it was 0.62 eV off (root mean square), and 0.31 eV too high on average. The difference between two contacts or terminations was 0.66 eV off, which ties with the 0.67 eV of predicting none. Compounds and interface energies are unchecked. That comparison came before terminated faces were made to keep their order, and a rerun of most of those cases was no better. The calculated gap is 5.30 eV, against a measured 5.47 (as quoted by Baumann and Nemanich, Journal of Applied Physics 83, 2072, 1998). So these values are this method's, and aren't known to be a real contact's.", "properties": {}}, "notes": ["with one cell, the barrier is that of the arrangement found, and another search could give a different one", "every interface is clean and at 0 K; the search lets the outer 3 to 4 Å of each crystal mix, which for a reactive metal can take up most or all of the contact, as that may be only 11 Å thick", "the search is short and can miss the lowest arrangement, and the barriers have no image lowering or band bending", "the k-mesh is shifted to leave out the zone's centre, so states at a band's very edge aren't sampled; a negative barrier means that the Fermi level lies in the band, and its size is rough", "VASP supplied the band edges' small steps from the k-mesh to the true extrema, and the spin–orbit shift"], "electron_barrier_eV": 4.69, "hole_barrier_eV": 0.61, "hse06_band_gap_eV": 5.3, "interface_energy_J_per_m2": 3.76, "interface_energy_with_no_reservoir_J_per_m2": 3.76, "values_are": "means over the cells", "cells_without_a_result": 0, "barrier_standard_error_eV": 0.14, "barrier_standard_error_is": "from the 0.14 eV by which such a contact's cells usually scatter", "chemical_potentials_against_the_elements_eV": {"C": 0.0, "Hf": -1.88, "N": -1.88}, "cells": [{"contact_face": "(100)", "contact_strains_percent": [-0.5, -0.5], "area_angstrom2": 50.7, "formula": "C176Hf30N30", "electron_barrier_eV": 4.69, "hole_barrier_eV": 0.61, "interface_energy_J_per_m2": 3.76, "k_mesh": [4, 4, 1], "largest_force_eV_per_angstrom": 0.32, "relaxation_settled": true, "thickest_mixed_layer_angstrom": 0.0, "contact_atoms": 60, "contact_atoms_over_3.6_angstrom_from_the_semiconductors": 40, "structure_from_the_learned_potential": {"lattice_angstrom": [[5.035, 5.035, 0.0], [-5.035, 5.035, 0.0], [-0.516, -2.774, 34.76]], "species": ["N", "N", "N", "N", "N", "Hf", "Hf", "Hf", "Hf", "Hf", "N", "N", "N", "N", "N", "Hf", "Hf", "Hf", "Hf", "Hf", "C", "C", "C", "C", "C", "C", "C", "C", "C", "C", "C", "C", "C", "C", "C", "C", "C", "C", "C", "C", "C", "C", "C", "C", "C", "C", "C", "C", "C", "C", "C", "C", "C", "C", "C", "C", "C", "C", "C", "C", "C", "C", "C", "C", "C", "C", "C", "C", "C", "C", "C", "C", "C", "C", "C", "C", "C", "C", "C", "C", "C", "C", "C", "C", "C", "C", "C", "C", "C", "C", "C", "C", "C", "C", "C", "C", "C", "C", "C", "C", "C", "C", "C", "C", "C", "C", "C", "C", "C", "C", "C", "C", "C", "C", "C", "C", "C", "C", "C", "C", "C", "C", "C", "C", "C", "C", "C", "C", "C", "C", "C", "C", "C", "C", "C", "C", "C", "C", "C", "C", "C", "C", "C", "C", "C", "C", "C", "C", "C", "C", "C", "C", "C", "C", "C", "C", "C", "C", "C", "C", "C", "C", "C", "C", "C", "C", "C", "C", "C", "C", "C", "C", "C", "C", "C", "C", "C", "C", "C", "C", "C", "C", "C", "C", "C", "C", "C", "C", "C", "C", "C", "C", "C", "C", "C", "C", "Hf", "Hf", "Hf", "Hf", "Hf", "N", "N", "N", "N", "N", "Hf", "Hf", "Hf", "Hf", "Hf", "N", "N", "N", "N", "N", "N", "N", "N", "N", "N", "Hf", "Hf", "Hf", "Hf", "Hf", "N", "N", "N", "N", "N", "Hf", "Hf", "Hf", "Hf", "Hf"], "cartesian_positions_angstrom": [[-3.022, 3.528, -13.482], [1.007, 5.542, -13.487], [-2.015, 6.556, -13.483], [4.026, 4.542, -13.483], [-0.001, 2.525, -13.476], [-1.009, 4.531, -13.491], [-4.031, 5.553, -13.492], [-0.002, 7.56, -13.476], [2.01, 3.531, -13.46], [3.021, 6.554, -13.46], [-1.041, 4.612, -11.393], [-4.0, 5.473, -11.395], [-0.0, 7.559, -11.393], [2.919, 6.568, -11.343], [2.115, 3.519, -11.344], [-3.003, 3.516, -10.896], [-2.032, 6.575, -10.894], [0.942, 5.513, -10.864], [4.087, 4.585, -10.862], [0.005, 2.526, -10.672], [0.877, 8.832, -8.899], [-0.87, 6.28, -8.902], [-0.692, 1.251, -8.855], [0.704, 3.782, -8.849], [-0.828, 8.801, -8.851], [0.842, 6.304, -8.849], [-0.899, 3.699, -8.783], [0.913, 1.336, -8.788], [3.906, 5.026, -8.05], [-3.832, 5.051, -8.054], [1.162, 7.557, -8.042], [1.137, 5.046, -8.043], [-1.195, 5.025, -8.056], [-1.152, 7.553, -8.043], [1.183, 2.553, -7.981], [-1.165, 2.479, -7.983], [2.52, 5.034, -7.237], [2.533, 2.545, -7.203], [-2.512, 5.031, -7.216], [2.519, 7.523, -7.215], [-5.007, 5.036, -7.042], [0.006, 7.555, -7.038], [-0.022, 5.041, -7.036], [0.008, 2.518, -6.994], [2.522, 3.789, -6.285], [-2.522, 6.298, -6.288], [2.509, 6.284, -6.292], [-2.512, 3.762, -6.291], [0.012, 8.815, -6.191], [-0.0, 6.298, -6.186], [-0.006, 3.784, -6.172], [0.006, 1.249, -6.169], [3.772, 3.788, -5.349], [-3.756, 3.771, -5.347], [-1.274, 6.306, -5.345], [1.271, 6.292, -5.34], [1.27, 3.781, -5.333], [3.759, 6.29, -5.338], [-1.275, 3.784, -5.334], [-3.759, 6.285, -5.331], [1.274, 2.514, -4.452], [-1.274, 2.521, -4.452], [1.273, 7.554, -4.453], [1.272, 5.038, -4.451], [-1.273, 7.564, -4.456], [3.767, 5.035, -4.45], [-3.766, 5.026, -4.449], [-1.274, 5.045, -4.451], [0.0, 0.0, -3.561], [0.0, 2.518, -3.561], [-2.518, 2.518, -3.561], [-2.518, 5.036, -3.561], [2.518, 2.518, -3.561], [2.518, 5.036, -3.561], [0.0, 5.036, -3.561], [0.0, 7.553, -3.561], [0.0, 1.259, -2.67], [0.0, 3.777, -2.67], [-2.518, 3.777, -2.67], [-2.518, 6.294, -2.67], [2.518, 3.777, -2.67], [2.518, 6.294, -2.67], [0.0, 6.294, -2.67], [0.0, 8.812, -2.67], [-3.777, 3.777, -1.78], [1.259, 1.259, -1.78], [-1.259, 1.259, -1.78], [-1.259, 3.777, -1.78], [-1.259, 6.294, -1.78], [3.777, 3.777, -1.78], [1.259, 3.777, -1.78], [1.259, 6.294, -1.78], [-3.777, 5.036, -0.89], [1.259, 2.518, -0.89], [-1.259, 2.518, -0.89], [-1.259, 5.036, -0.89], [-1.259, 7.553, -0.89], [3.777, 5.036, -0.89], [1.259, 5.036, -0.89], [1.259, 7.553, -0.89], [-2.518, 2.518, 0.0], [-2.518, 5.036, 0.0], [0.0, 0.0, 0.0], [0.0, 2.518, 0.0], [0.0, 5.036, 0.0], [0.0, 7.553, 0.0], [2.518, 2.518, 0.0], [2.518, 5.036, 0.0], [-2.518, 3.777, 0.89], [-2.518, 6.294, 0.89], [0.0, 1.259, 0.89], [0.0, 3.777, 0.89], [0.0, 6.294, 0.89], [0.0, 8.812, 0.89], [2.518, 3.777, 0.89], [2.518, 6.294, 0.89], [-1.259, 1.259, 1.78], [-1.259, 3.777, 1.78], [-3.777, 3.777, 1.78], [1.259, 1.259, 1.78], [1.259, 3.777, 1.78], [1.259, 6.294, 1.78], [-1.259, 6.294, 1.78], [3.777, 3.777, 1.78], [-1.259, 2.518, 2.67], [-1.259, 5.036, 2.67], [-3.777, 5.036, 2.67], [1.259, 2.518, 2.67], [1.259, 5.036, 2.67], [1.259, 7.553, 2.67], [-1.259, 7.553, 2.67], [3.777, 5.036, 2.67], [0.0, 0.0, 3.561], [0.0, 2.518, 3.561], [-2.518, 2.518, 3.561], [-2.518, 5.036, 3.561], [2.518, 2.518, 3.561], [2.518, 5.036, 3.561], [0.0, 5.036, 3.561], [0.0, 7.553, 3.561], [0.001, 8.812, 4.443], [0.004, 1.26, 4.444], [-0.002, 3.776, 4.444], [0.0, 6.294, 4.441], [-2.519, 3.776, 4.452], [2.518, 6.295, 4.45], [2.519, 3.777, 4.453], [-2.517, 6.294, 4.452], [1.245, 8.815, 5.337], [1.249, 1.254, 5.336], [-1.243, 6.296, 5.333], [-1.243, 8.82, 5.333], [-1.249, 3.772, 5.335], [3.79, 6.3, 5.332], [1.243, 6.292, 5.33], [1.244, 3.776, 5.334], [-1.236, 7.557, 6.216], [1.251, 7.554, 6.225], [1.244, 5.038, 6.221], [-1.242, 2.514, 6.228], [-1.235, 5.032, 6.222], [1.253, 2.51, 6.222], [3.789, 5.048, 6.224], [-3.779, 5.038, 6.23], [-2.503, 7.547, 7.054], [2.512, 5.038, 7.06], [2.518, 7.553, 7.068], [-2.504, 5.033, 7.066], [0.004, 7.555, 7.167], [0.005, 5.034, 7.171], [-0.002, 2.498, 7.171], [-5.025, 5.05, 7.168], [2.521, 3.773, 7.879], [-2.507, 3.776, 7.921], [-2.494, 6.292, 7.917], [2.498, 6.297, 7.919], [0.003, 6.294, 8.098], [0.0, 3.749, 8.082], [0.013, 8.838, 8.084], [-0.002, 1.256, 8.123], [3.697, 3.805, 8.863], [1.347, 3.747, 8.87], [-1.352, 3.777, 8.93], [-3.669, 3.774, 8.924], [1.318, 6.284, 8.929], [3.651, 6.296, 8.93], [-1.318, 6.308, 8.927], [-3.652, 6.284, 8.928], [-1.606, 7.626, 9.672], [1.618, 4.967, 9.669], [-1.673, 2.523, 9.73], [-3.354, 5.025, 9.732], [3.217, 5.033, 9.731], [1.82, 2.509, 9.734], [-1.647, 5.058, 9.775], [1.65, 7.531, 9.778], [2.512, 3.782, 11.557], [-3.477, 5.84, 11.741], [-1.589, 1.731, 11.746], [-0.497, 4.768, 11.784], [0.469, 7.828, 11.768], [0.39, 2.786, 12.226], [4.619, 4.771, 12.225], [-2.532, 3.778, 12.273], [-1.496, 6.726, 12.275], [1.463, 5.863, 12.275], [0.491, 2.772, 14.345], [4.515, 4.784, 14.344], [-2.533, 3.778, 14.358], [-1.526, 6.807, 14.375], [1.496, 5.786, 14.375], [2.504, 3.778, 14.361], [0.49, 7.809, 14.363], [-3.539, 5.795, 14.37], [-1.522, 1.76, 14.367], [-0.517, 4.782, 14.36], [-1.521, 6.797, 16.652], [-2.529, 3.778, 16.652], [1.497, 5.795, 16.653], [0.49, 2.771, 16.637], [4.522, 4.786, 16.636], [-1.522, 1.76, 16.719], [2.505, 3.779, 16.724], [-3.54, 5.797, 16.722], [0.488, 7.812, 16.72], [-0.516, 4.783, 16.718], [-3.535, 5.794, 19.007], [0.493, 7.806, 18.99], [-0.516, 4.787, 18.991], [-1.524, 1.769, 18.992], [2.504, 3.78, 19.009], [1.499, 5.79, 18.924], [0.492, 2.77, 18.922], [4.518, 4.787, 18.921], [-1.527, 6.806, 18.925], [-2.533, 3.784, 18.925]]}, "structure_relaxed_in_r2scan": {"lattice_angstrom": [[5.035, 5.035, 0.0], [-5.035, 5.035, 0.0], [-0.509, -2.771, 34.779]], "species": ["N", "N", "N", "N", "N", "Hf", "Hf", "Hf", "Hf", "Hf", "N", "N", "N", "N", "N", "Hf", "Hf", "Hf", "Hf", "Hf", "C", "C", "C", "C", "C", "C", "C", "C", "C", "C", "C", "C", "C", "C", "C", "C", "C", "C", "C", "C", "C", "C", "C", "C", "C", "C", "C", "C", "C", "C", "C", "C", "C", "C", "C", "C", "C", "C", "C", "C", "C", "C", "C", "C", "C", "C", "C", "C", "C", "C", "C", "C", "C", "C", "C", "C", "C", "C", "C", "C", "C", "C", "C", "C", "C", "C", "C", "C", "C", "C", "C", "C", "C", "C", "C", "C", "C", "C", "C", "C", "C", "C", "C", "C", "C", "C", "C", "C", "C", "C", "C", "C", "C", "C", "C", "C", "C", "C", "C", "C", "C", "C", "C", "C", "C", "C", "C", "C", "C", "C", "C", "C", "C", "C", "C", "C", "C", "C", "C", "C", "C", "C", "C", "C", "C", "C", "C", "C", "C", "C", "C", "C", "C", "C", "C", "C", "C", "C", "C", "C", "C", "C", "C", "C", "C", "C", "C", "C", "C", "C", "C", "C", "C", "C", "C", "C", "C", "C", "C", "C", "C", "C", "C", "C", "C", "C", "C", "C", "C", "C", "C", "C", "C", "C", "C", "C", "Hf", "Hf", "Hf", "Hf", "Hf", "N", "N", "N", "N", "N", "Hf", "Hf", "Hf", "Hf", "Hf", "N", "N", "N", "N", "N", "N", "N", "N", "N", "N", "Hf", "Hf", "Hf", "Hf", "Hf", "N", "N", "N", "N", "N", "Hf", "Hf", "Hf", "Hf", "Hf"], "cartesian_positions_angstrom": [[-3.019, 3.522, -13.54], [1.006, 5.539, -13.525], [-2.014, 6.555, -13.537], [4.032, 4.536, -13.523], [0.003, 2.52, -13.493], [-1.012, 4.53, -13.445], [-4.022, 5.546, -13.444], [0.002, 7.556, -13.439], [2.017, 3.527, -13.415], [3.022, 6.548, -13.418], [-1.059, 4.632, -11.377], [-3.973, 5.441, -11.376], [0.002, 7.554, -11.368], [2.916, 6.541, -11.334], [2.121, 3.535, -11.333], [-2.972, 3.486, -10.793], [-2.059, 6.589, -10.794], [0.917, 5.499, -10.821], [4.12, 4.58, -10.82], [0.002, 2.521, -10.64], [0.876, 8.833, -8.878], [-0.873, 6.276, -8.877], [-0.703, 1.242, -8.874], [0.709, 3.793, -8.873], [-0.841, 8.796, -8.836], [0.845, 6.311, -8.834], [-0.927, 3.711, -8.807], [0.931, 1.325, -8.81], [3.896, 5.025, -8.041], [-3.833, 5.052, -8.036], [1.166, 7.56, -8.034], [1.143, 5.045, -8.04], [-1.204, 5.022, -8.037], [-1.16, 7.548, -8.031], [1.169, 2.556, -7.991], [-1.165, 2.478, -7.991], [2.52, 5.037, -7.226], [2.526, 2.535, -7.208], [-2.519, 5.036, -7.211], [2.514, 7.536, -7.208], [-5.013, 5.04, -7.036], [0.005, 7.555, -7.035], [-0.022, 5.031, -7.038], [0.002, 2.517, -7.005], [2.523, 3.782, -6.29], [-2.523, 6.295, -6.284], [2.513, 6.29, -6.287], [-2.51, 3.776, -6.285], [0.005, 8.814, -6.184], [-0.004, 6.294, -6.188], [-0.004, 3.78, -6.172], [0.006, 1.255, -6.172], [3.765, 3.783, -5.344], [-3.758, 3.768, -5.346], [-1.273, 6.303, -5.343], [1.268, 6.291, -5.343], [1.272, 3.786, -5.338], [3.765, 6.285, -5.336], [-1.271, 3.782, -5.333], [-3.762, 6.288, -5.331], [1.273, 2.519, -4.453], [-1.273, 2.517, -4.452], [1.271, 7.551, -4.451], [1.272, 5.04, -4.449], [-1.271, 7.559, -4.451], [3.764, 5.031, -4.447], [-3.76, 5.025, -4.45], [-1.276, 5.043, -4.45], [0.0, 0.0, -3.561], [0.0, 2.518, -3.561], [-2.518, 2.518, -3.561], [-2.518, 5.036, -3.561], [2.518, 2.518, -3.561], [2.518, 5.036, -3.561], [0.0, 5.036, -3.561], [0.0, 7.553, -3.561], [0.0, 1.259, -2.67], [0.0, 3.777, -2.67], [-2.518, 3.777, -2.67], [-2.518, 6.294, -2.67], [2.518, 3.777, -2.67], [2.518, 6.294, -2.67], [0.0, 6.294, -2.67], [0.0, 8.812, -2.67], [-3.777, 3.777, -1.78], [1.259, 1.259, -1.78], [-1.259, 1.259, -1.78], [-1.259, 3.777, -1.78], [-1.259, 6.294, -1.78], [3.777, 3.777, -1.78], [1.259, 3.777, -1.78], [1.259, 6.294, -1.78], [-3.777, 5.036, -0.89], [1.259, 2.518, -0.89], [-1.259, 2.518, -0.89], [-1.259, 5.036, -0.89], [-1.259, 7.553, -0.89], [3.777, 5.036, -0.89], [1.259, 5.036, -0.89], [1.259, 7.553, -0.89], [-2.518, 2.518, 0.0], [-2.518, 5.036, 0.0], [0.0, 0.0, 0.0], [0.0, 2.518, 0.0], [0.0, 5.036, 0.0], [0.0, 7.553, 0.0], [2.518, 2.518, 0.0], [2.518, 5.036, 0.0], [-2.518, 3.777, 0.89], [-2.518, 6.294, 0.89], [0.0, 1.259, 0.89], [0.0, 3.777, 0.89], [0.0, 6.294, 0.89], [0.0, 8.812, 0.89], [2.518, 3.777, 0.89], [2.518, 6.294, 0.89], [-1.259, 1.259, 1.78], [-1.259, 3.777, 1.78], [-3.777, 3.777, 1.78], [1.259, 1.259, 1.78], [1.259, 3.777, 1.78], [1.259, 6.294, 1.78], [-1.259, 6.294, 1.78], [3.777, 3.777, 1.78], [-1.259, 2.518, 2.67], [-1.259, 5.036, 2.67], [-3.777, 5.036, 2.67], [1.259, 2.518, 2.67], [1.259, 5.036, 2.67], [1.259, 7.553, 2.67], [-1.259, 7.553, 2.67], [3.777, 5.036, 2.67], [0.0, 0.0, 3.561], [0.0, 2.518, 3.561], [-2.518, 2.518, 3.561], [-2.518, 5.036, 3.561], [2.518, 2.518, 3.561], [2.518, 5.036, 3.561], [0.0, 5.036, 3.561], [0.0, 7.553, 3.561], [-0.002, 8.814, 4.449], [-0.0, 1.259, 4.448], [-0.001, 3.774, 4.448], [0.002, 6.294, 4.445], [-2.519, 3.776, 4.459], [2.513, 6.294, 4.459], [2.515, 3.776, 4.462], [-2.515, 6.295, 4.459], [1.244, 8.815, 5.346], [1.245, 1.254, 5.341], [-1.239, 6.289, 5.342], [-1.244, 8.815, 5.346], [-1.246, 3.775, 5.346], [3.788, 6.298, 5.34], [1.24, 6.299, 5.346], [1.239, 3.776, 5.348], [-1.241, 7.55, 6.226], [1.244, 7.559, 6.237], [1.242, 5.039, 6.23], [-1.248, 2.513, 6.234], [-1.243, 5.031, 6.238], [1.244, 2.509, 6.231], [3.792, 5.045, 6.232], [-3.791, 5.04, 6.237], [-2.511, 7.549, 7.064], [2.512, 5.041, 7.067], [2.515, 7.549, 7.08], [-2.516, 5.036, 7.08], [-0.004, 7.552, 7.178], [0.003, 5.031, 7.182], [-0.008, 2.518, 7.182], [-5.03, 5.042, 7.187], [2.516, 3.776, 7.9], [-2.515, 3.774, 7.931], [-2.502, 6.299, 7.933], [2.496, 6.29, 7.936], [-0.001, 6.294, 8.109], [-0.002, 3.759, 8.107], [0.003, 8.827, 8.101], [-0.003, 1.264, 8.122], [3.685, 3.811, 8.884], [1.352, 3.739, 8.89], [-1.351, 3.786, 8.929], [-3.683, 3.77, 8.924], [1.315, 6.282, 8.936], [3.657, 6.306, 8.942], [-1.319, 6.31, 8.932], [-3.662, 6.28, 8.941], [-1.588, 7.619, 9.707], [1.59, 4.971, 9.706], [-1.675, 2.539, 9.732], [-3.358, 5.014, 9.732], [3.224, 5.047, 9.768], [1.812, 2.501, 9.77], [-1.641, 5.055, 9.776], [1.644, 7.538, 9.775], [2.516, 3.777, 11.538], [-3.438, 5.836, 11.716], [-1.605, 1.72, 11.717], [-0.459, 4.742, 11.693], [0.454, 7.846, 11.689], [0.395, 2.761, 12.228], [4.635, 4.791, 12.229], [-2.521, 3.776, 12.263], [-1.462, 6.7, 12.272], [1.453, 5.89, 12.272], [0.499, 2.77, 14.311], [4.529, 4.783, 14.313], [-2.522, 3.776, 14.334], [-1.508, 6.802, 14.34], [1.502, 5.786, 14.339], [2.513, 3.777, 14.388], [0.499, 7.81, 14.435], [-3.525, 5.793, 14.42], [-1.516, 1.761, 14.418], [-0.506, 4.777, 14.432], [-1.515, 6.793, 16.643], [-2.52, 3.777, 16.646], [1.506, 5.796, 16.641], [0.499, 2.772, 16.635], [4.53, 4.783, 16.631], [-1.512, 1.757, 16.732], [2.516, 3.774, 16.738], [-3.533, 5.794, 16.732], [0.498, 7.813, 16.735], [-0.505, 4.782, 16.732], [-3.527, 5.79, 19.039], [0.501, 7.801, 19.032], [-0.508, 4.784, 19.027], [-1.514, 1.768, 19.03], [2.513, 3.778, 19.042], [1.509, 5.783, 18.938], [0.504, 2.767, 18.941], [4.526, 4.787, 18.936], [-1.516, 6.804, 18.941], [-2.523, 3.779, 18.942]]}}], "run_times": ["structure search with the learned potential PET-MAD (236 atoms): 2,092 s on 16 vCPUs (AMD EPYC).", "r²SCAN relaxation in our DFT code (236 atoms): 552 s on 16 vCPUs (AMD EPYC).", "r²SCAN single point in our DFT code (236 atoms): 936 s on 16 vCPUs (Intel Xeon)."]}